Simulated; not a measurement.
{"formula": "Na3LiU3Se8", "space_group": "R-3m", "property": "magnetic ground state among collinear orders", "method": {"name": "r²SCAN+rVV10", "program": "dft", "known_error": "On compounds of Ce, Yb and the actinides in our tests, it told rightly whether a magnet has a net moment or is an antiferromagnet in 29 of 41, and gave moments to 30 of 43 that have no magnetic order. Its competing phases and elements may have used any of our builds. Put on one zero, their energies agreed within 0.13 meV per atom in nine of ten, but about one magnetic run in fifty ended in another state."}, "notes": ["The moments are spins alone, and a site's is that within a sphere whose radius is about 0.4 of its atom's shortest bond.", "A label such as Se1 counts that element's sites, in the structure's order.", "The values with spin–orbit coupling rest on a further run, with no atom moved and the spins started along c. All the others leave it out. A small change in an actinide's spin doesn't show that the coupling matters little.", "A partly filled 5f shell has several states in r²SCAN, and a calculation can end in one that is up to 0.1 eV per atom above the lowest, with another gap and another ranking of the magnetic orders.", "The moments on uranium are the spins alone, without the orbital moment, which opposes the spin and is usually as large or larger. The real moments on uranium, and their order, may be quite different, or they may vanish.", "r²SCAN puts the filled 5f levels of uranium too high and the empty ones too low, so the real gap may be much wider than r²SCAN's."], "caution": "Some of these results are doubtful; see the notes after them.", "values": {"magnetic_order": "antiferromagnetic", "kind_of_order_is_decided_in_this_method": false, "net_moment_μB_per_formula_unit": 0.0, "site_moments_μB": {"U": [2.0, -2.0], "Se1": [0.05, -0.05], "Se2": [0.08, -0.08]}, "with_spin_orbit": {"sizes_of_spin_moments_μB": {"U": 1.86}}, "without_it_on_the_same_k_points": {"sizes_of_spin_moments_μB": {"U": 2.0}}, "list_of_orders": [{"order": "the ground state's order (spins opposed in none of the U–U pairs at 4.12 Å, none at 7.13 Å and all at 7.18 Å)", "energy_meV_per_magnetic_atom": -0.4}, {"order": "parallel spins", "energy_meV_per_magnetic_atom": 0}, {"order": "spins opposed in 1/3 of the U–U pairs at 4.12 Å, 2/3 at 7.13 Å and 2/3 at 7.18 Å", "energy_meV_per_magnetic_atom": 19.2}, {"order": "spins opposed in 1/3 of the U–U pairs at 4.12 Å, 2/3 at 7.13 Å and 5/6 at 7.18 Å", "energy_meV_per_magnetic_atom": 19.3}]}, "structure": {"cell": {"a": 8.238, "c": 20.328}, "sites": [["Na", "9d", 0.5, 0, 0.5], ["Li", "3a", 0, 0, 0], ["U", "9e", 0.5, 0, 0], ["Se", "6c", 0, 0, 0.2529], ["Se", "18h", 0.1626, 0.8374, 0.5912]], "relaxed_in": "r²SCAN+rVV10", "starting_structure": "a calculated one from the Alexandria database"}, "ground_state": {"method": "r²SCAN+rVV10", "program": "dft", "energy_above_hull_meV_per_atom": 36}, "notes_on_the_results": {"notes": ["By their coarse meshes of k-points, the list's energies can be several meV off.", "The magnetic order is undecided, since the lowest states are too close to rank with confidence. One of them has a net moment of 6.0 μB per formula unit, and the values are for another. Spins are parallel out to 7.13 Å, and opposed in all of the U–U pairs at 7.18 Å and in none at 8.24 Å. The spins form alternating (001) layers, 6.8 Å apart.", "This is the lowest state found from eight collinear starts. The list's distances and energies, per U, are from rougher runs with fewer k-points, on the structure relaxed from parallel spins. With the full k-points, and relaxed only where that promised a gain, this state lies 0.4 meV per U below parallel spins. Relaxing this order promised next to no gain, so its structure is the one to which the parallel start relaxed. The list leaves out further states, from +33 up.", "The ground state's band edges weren't searched for again with spin–orbit coupling, so its gap with that may be too wide."]}}